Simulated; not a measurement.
{"formula": "TaFeRuIr", "space_group": "Pmmm", "property": "plasma frequency and Fermi velocity", "method": {"name": "r²SCAN", "program": "The DFT code and BoltzTraP2 26.3.1", "known_error": "In our tests on 28 metals, its plasma frequencies missed the measured ones by 13% in the median and were mostly too high, most of all in the magnets Fe and FeSn, at 1.7 and 2.6 times the measured."}, "notes": ["BoltzTraP2 interpolated the bands from 2025 irreducible k-points. The sums over the Fermi surface are at 300 K, without spin–orbit coupling. The plasma frequency is Drude's, unscreened. All electrons are taken to have one mean free path λ, which isn't calculated. Correlations that make electrons heavier are left out.", "These are the figures of the magnetic order that is given, and can change much with that order.", "The remaining notes are on the crystal's structure and ground state.", "r²SCAN puts the magnetic metals Cr, Fe and Co too low in energy beside many of their compounds, so one that has been made can seem unstable, most of all where that element is among its competing phases.", "r²SCAN can give a metal moments that are too large, or that the real one lacks, and can choose the wrong order."], "structure": {"cell": {"a": 3.524, "b": 3.997, "c": 4.08}, "sites": [["Ta", "1a", 0, 0, 0], ["Fe", "1g", 0, 0.5, 0.5], ["Ru", "1f", 0.5, 0.5, 0], ["Ir", "1d", 0.5, 0, 0.5]], "relaxed_in": "r²SCAN", "starting_structure": "a calculated one from the Alexandria database"}, "values": {"plasma_frequency_eV": 4.35, "rms_fermi_velocity_1e5_m_per_s": 4.21, "resistivity_times_mean_free_path_1e-16_ohm_m2": 12.1, "lowest_plasma_frequency_eV": 3.96, "highest_plasma_frequency_eV": 4.65, "resistivity_times_mean_free_path_along_best_axis_1e-16_ohm_m2": 10.4, "resistivity_times_mean_free_path_along_worst_axis_1e-16_ohm_m2": 13.9}, "ground_state": {"method": "r²SCAN", "program": "dft", "energy_above_hull_meV_per_atom": 70, "magnetic_order": "antiferromagnetic"}, "notes_on_the_results": {"notes": ["The plasma frequency is 4.65 eV along c, 4.41 along a and 3.96 along b, with a root mean square of 4.35. On their own k-mesh, these sums have 0.59 states per eV and atom at the Fermi level.", "The resistivity times λ is 10.4 × 10⁻¹⁶ Ω m² along c, 12.7 along a and 13.9 along b, with a harmonic mean of 12.1."]}, "run_times": {"this_property": ["r²SCAN single point with band energies, 11 runs (8 atoms, 800 k-points, spin-polarised): from 17 s (bands at 105 k-points) to 30 s (bands at 320 k-points) on 16 vCPUs (AMD EPYC), summing to 4.3 min.", "BoltzTraP2, band interpolation and Boltzmann transport, 4 runs (8 atoms, 16 bands): from 6 s (105 irreducible k-points) to 26 s (2,025 irreducible k-points) on 4 vCPUs (AMD EPYC), summing to 49 s.", "Together these used 72 vCPU-minutes."]}}